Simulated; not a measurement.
{"formula": "Cs3ScSb2", "space_group": "Ibam", "property": "refractive index and optical absorption", "method": {"name": "r²SCAN+rVV10 by independent particles, moved to HSE06's gap, without excitons, local fields, phonons or spin–orbit coupling", "program": "dft", "known_error": "In our tests on 54 crystals with direct gaps over 1.2 eV, it missed the refractive index measured below the gap by 3% on average, while Abbe numbers were about a quarter too high, and absorption near the edge was often only half the measured."}, "notes": ["If p, d or f levels of Sb form a band edge, spin–orbit coupling mixes them, which can brighten a weak or forbidden transition, though not one that parity forbids, and can shrink the spread between polarisations.", "The onsets share the error of HSE06's gap. In our tests on 150 semiconductors to which it gave 1 to 4 eV, HSE06 missed the measured gap by 0.3 eV on average, and was up to about 1 eV too narrow in ionic ones.", "The remaining notes are on the crystal's structure and ground state.", "Without spin–orbit coupling, a narrow gap in r²SCAN+rVV10 of a compound of Sb, Te, Hg or Tl can be too wide as well as too narrow."], "structure": {"cell": {"a": 8.991, "b": 16.559, "c": 7.503}, "sites": [["Cs", "4a", 0, 0, 0.25], ["Cs", "8j", 0.2254, 0.3207, 0], ["Sc", "4b", 0.5, 0, 0.25], ["Sb", "8j", 0.1771, 0.592, 0]], "relaxed_in": "r²SCAN+rVV10", "starting_structure": "a guess, made by putting other elements into another crystal's structure, and relaxing or resizing it with learned potentials"}, "values": {"refractive_index_at_long_wavelengths": 2.5, "electronic_permittivity": 6.25, "refractive_index_at_589_nm": 3.27, "refractive_index_at_589_nm_by_polarisation": {"along a": 3.36, "along b": 3.34, "along c": 3.13}, "birefringence_at_long_wavelengths": 0.17, "birefringence_at_589_nm": 0.237, "abbe_number": null, "onset_of_direct_absorption_at_1_per_μm_eV": 1.63, "onset_above_band_gap_eV": 0.31, "onset_of_direct_absorption_at_10_per_μm_eV": 2.17, "direct_absorption_at_589_nm_per_μm": 7.3, "efficiency_of_an_ideal_solar_cell_0.5_μm_thick_by_direct_absorption_percent": 22.7}, "ground_state": {"method": "r²SCAN+rVV10", "program": "dft", "energy_above_hull_meV_per_atom": 0, "magnetic_order": "none"}, "notes_on_the_results": {"notes": ["Every transition is moved up by 0.34 eV, which makes the least direct gap 1.32 eV, as in HSE06. That is also its band gap.", "The transition across r²SCAN+rVV10's least direct gap, at Γ, is forbidden or nearly so: its Kane energy 2|p|²/m is under 0.01 eV. The first transition at that point whose mean Kane energy is 1 eV or more lies 0.28 eV higher.", "Direct absorption that is under 1 per μm, but can still matter in a thick piece, begins at the least direct gap of 1.32 eV.", "Some polarisation reaches 1 per μm at 1.60 eV, and at 1.92 eV all of them do, a spread of 0.32 eV. By axis, it is first reached at 1.89 eV along a, 1.92 eV along b and 1.60 eV along c.", "Up to 8 eV, the mean ε₂, smoothed by 0.1 eV, has peaks of 7.0 at 2.4 eV, 7.8 at 3.3 eV and 5.6 at 5.0 eV.", "Light of 589 nm lies above the direct gap, so the index there is the real part of a complex one, which we haven't tested and which can change fast with the wavelength. The mean index doesn't rise from 656 nm to 486, where it is 3.08 and 2.75, so it has no Abbe number.", "Sunlight (AM1.5G) offers 35.4 mA/cm² above the band gap of 1.32 eV, of which a film 500 nm thick on a mirror, with no reflection at its front, absorbs 24.3. With only the radiative loss of a perfect absorber with that gap, a film's efficiency would be 22.7%."]}, "run_times": {"this_property": ["HSE06 single point with band energies (12 atoms, 32 k-points, bands at 2 k-points): 26 s on 32 vCPUs (Intel Xeon).", "r²SCAN+rVV10 single point with independent-particle optics (12 atoms, 72 k-points, 36-point k-mesh for the optics, 169 bands, k·p interpolation between the k-points): 2.5 min on 4 vCPUs (Intel Xeon).", "r²SCAN+rVV10 single point with independent-particle optics (12 atoms, 72 k-points, 1 k-point for the optics, 33 empty bands): 81 s on 4 vCPUs (Intel Xeon).", "Together these used 29 vCPU-minutes."]}}